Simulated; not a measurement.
{"formula": "Fr2LiSbAt6", "space_group": "Fm-3m", "property": "Mössbauer parameters", "of": {"nucleus": "121Sb"}, "method": {"name": "r²SCAN+rVV10", "program": "dft", "known_error": "In our tests its isomer shifts missed 16 measured ones by 0.5 mm/s on average, and its quadrupole couplings missed 83 measured ones of various elements, three of them Sb's, by 10% in the median."}, "notes": ["The parameters are for atoms at rest. Velocities are for the γ ray of 37.13 keV.", "The isomer shift is against InSb, from the density at the nucleus by a straight line that is fitted to the measured shifts of 16 sites. In our tests that line put InSb itself at +0.47 mm/s, and not at zero. How well it ranks similar crystals hasn't been tested.", "The values leave out spin–orbit coupling.", "The remaining notes are on the crystal's structure and ground state.", "Nearly all the compounds of At and Fr from which the hull is built are copies of like elements' compounds, so a missing competing phase is likelier than usual.", "Spin–orbit coupling, left out unless a result names it, is strong in At. In our r²SCAN tests it raised four astatides' formation energies by 0.2 eV per At atom, lowered KAtF₄'s by as much, and narrowed the astatides' gaps by up to 0.9 eV.", "The gap in r²SCAN+rVV10 is typically 20 to 30% too narrow, by our tests.", "With spin–orbit coupling a gap in r²SCAN+rVV10 is usually too narrow, so it needn't be nearer the real one than the gap without."], "structure": {"cell": {"a": 12.215}, "sites": [["Fr", "8c", 0.25, 0.25, 0.25], ["Li", "4a", 0, 0, 0], ["Sb", "4b", 0.5, 0.5, 0.5], ["At", "24e", 0.2472, 0, 0]], "relaxed_in": "r²SCAN+rVV10", "starting_structure": "a guess, made by putting other elements into another crystal's structure, with its cell estimated from like compounds, by learned potentials and a fit to DFT's volumes"}, "values": {"sites": {"Sb": {"isomer_shift_mm_per_s": -7.63, "quadrupole_coupling_mm_per_s": 0}}}, "ground_state": {"method": "r²SCAN+rVV10", "program": "dft", "energy_above_hull_meV_per_atom": 35, "magnetic_order": "none"}, "notes_on_the_results": {"notes": ["By Löwdin's projections, Sb's valence shell holds 1.97 s and 2.51 p electrons. These counts move charge from anions to cations, so they compare only between sites with like neighbours, and to about 0.03 electron. In a few test crystals an s electron was worth about −19 mm/s of shift, and a p electron +1."]}, "run_times": {"this_property": ["r²SCAN+rVV10 single point with electric field gradients (10 atoms, 5×5×5 k-mesh): 31 s on 4 vCPUs (Intel Xeon).", "r²SCAN+rVV10 single point (10 atoms, 5×5×5 k-mesh): 44 s on 4 vCPUs (Intel Xeon).", "Together these used 5.0 vCPU-minutes."]}}